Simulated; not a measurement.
{"formula": "La5RhGe2", "space_group": "Pbam", "property": "electric field gradients and quadrupole couplings", "method": {"name": "r²SCAN", "program": "dft", "known_error": "In our tests on 74 crystals, none a known magnet or with a U, 83 quadrupole couplings lay typically 10% from the measured ones, but small ones can be far off, and in four salts with nearly degenerate d orbitals Fe's Mössbauer splittings were mostly 1.6 to 3 times too large."}, "notes": ["The gradients are for atoms at rest. Vzz is the tensor's principal value of largest size. A coupling is the size of eQVzz/h, for the isotope's tabulated quadrupole moment Q (Stone, IAEA, INDC(NDS)-0833, 2021). A site's number counts its element's sites in the structure's order.", "The gradients are those of the magnetic state, whose order, uneven filling of the orbitals or slight distortion can give a site a gradient or an asymmetry that the structure's symmetry forbids. Where it makes a site's atoms differ, the largest is given. An NQR line leaves out the hyperfine field of that order, which would split it."], "caution": "Some of these results are doubtful; see the notes after them.", "values": {"sites": {"La1": {"Vzz_1e21_V_per_m2": 25.0, "asymmetry": 0.37, "Vzz_axis": "at 90° to its shortest bond (to Ge)", "isotope": "139La", "quadrupole_coupling_size_MHz": 125, "highest_NQR_line_MHz": 26.4}, "La2": {"Vzz_1e21_V_per_m2": 11.3, "asymmetry": 0.53, "Vzz_axis": "towards a neighbouring Rh", "isotope": "139La", "quadrupole_coupling_size_MHz": 56.1, "highest_NQR_line_MHz": 11.7}, "La3": {"Vzz_1e21_V_per_m2": -6.43, "asymmetry": 0.62, "Vzz_axis": "at 80° to its shortest bond (to Rh)", "isotope": "139La", "quadrupole_coupling_size_MHz": 32.0, "highest_NQR_line_MHz": 6.59}, "Rh": {"Vzz_1e21_V_per_m2": 12.9, "asymmetry": 0.76}, "Ge": {"Vzz_1e21_V_per_m2": -3.69, "asymmetry": 0.81, "isotope": "73Ge", "quadrupole_coupling_size_MHz": 17.5, "highest_NQR_line_MHz": 2.75}}}, "structure": {"cell": {"a": 8.101, "b": 12.753, "c": 4.529}, "sites": [["La", "2a", 0, 0, 0], ["La", "4g", 0.1636, 0.2872, 0], ["La", "4h", 0.1822, 0.5692, 0.5], ["Rh", "2c", 0, 0.5, 0], ["Ge", "4h", 0.0586, 0.8293, 0.5]], "relaxed_in": "r²SCAN", "starting_structure": "a calculated one from the Alexandria database"}, "ground_state": {"method": "r²SCAN", "program": "dft", "energy_above_hull_meV_per_atom": 13, "magnetic_order": "ferromagnetic", "kind_of_order_is_decided_in_this_method": false}, "notes_on_the_results": {"notes": ["At Rh and Ge, a coarser mesh of k-points may change the gradient by up to a quarter, or by 0.04 × 10²¹ V/m² where it is small.", "Where the asymmetry is near 1, Vzz's sign and axis say little.", "The remaining notes are on the crystal's structure and ground state.", "The crystal lies 13 meV per atom above another structure of this formula, one built by analogy with a form of Ce₅RhGe₂, in space group Pnma.", "The magnetic order is undecided, since a rougher run with opposed spins, which are slight within the atomic spheres, ended near or below parallel spins and wasn't followed up. DFT often gives a metal weak moments that the real one lacks, so this one's may not be real."]}, "run_times": {"this_property": ["r²SCAN single point with electric field gradients, 2 runs (16 atoms, spin-polarised): 67 s (192 k-points) and 1.7 min (432 k-points) on 16 vCPUs (AMD EPYC)."]}}